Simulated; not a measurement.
{"formula": "Na2In2GeS6", "space_group": "Cc", "property": "an insulator's band gap by Slater's half-occupation idea, a semilocal stand-in for GW", "method": {"name": "the DFT-1/2 method, starting from the crystal as relaxed in r²SCAN+rVV10", "program": "VASP 6.6.1; Quantum ESPRESSO 7.5 for the free atoms' tabulated potentials", "run_in": "PBEsol-1/2", "in_general": "Ferreira, Marques and Teles's method (2008) adds to PBEsol the change in an atom's potential on losing half an electron, cut off to give the widest gap. It is self-consistent, without spin–orbit coupling. Against Tran and Blaha's measured gaps (2017), ours average 0.3 eV too wide for 32 semiconductors (at worst 1.0), and too narrow for five wide-gap oxides (0.5), seven wide-gap halides (1.0), and copper(I) oxide and halides (0.9). Quantum ESPRESSO's atomic code gives that change in the potential, and VASP the levels. Our own scripts trim the change, add it to the PAW data, choose the shells and radii, and find the band edges.", "caveats": ["Its base functional and its rule for d shells were kept here partly because the alternatives overshot measured gaps further, and this crystal may have been among those compared."]}, "structure": {"cell": {"a": 12.164, "b": 7.771, "c": 12.294, "beta": 109.05}, "sites": [["Na", "4a", 0, 0.0754, 0], ["Na", "4a", 0.2203, 0.3023, 0.6684], ["In", "4a", 0.0396, 0.4184, 0.3131], ["In", "4a", 0.3543, 0.0649, 0.0073], ["Ge", "4a", 0.2927, 0.2241, 0.2538], ["S", "4a", 0.02, 0.2758, 0.4832], ["S", "4a", 0.2156, 0.0022, 0.8099], ["S", "4a", 0.2173, 0.2526, 0.0655], ["S", "4a", 0.251, 0.4558, 0.3399], ["S", "4a", 0.4169, 0.1965, 0.626], ["S", "4a", 0.4843, 0.2294, 0.3021]], "relaxed_in": "r²SCAN+rVV10", "starting_structure": "a measured one from the Crystallography Open Database"}, "values": {"band_gap_in_PBEsol-1/2_in_eV": 3.24, "excess_of_the_least_direct_gap_over_the_band_gap_in_PBEsol-1/2_in_eV": 0}, "notes_on_the_results": {"notes": ["Band gap in PBEsol-1/2, by VASP, on the structure that r²SCAN+rVV10 gave: 3.24 eV, direct, at Γ.", "In plain PBEsol, the valence top's projection on the atoms' orbitals is 94% S p. Half an electron was taken from S 3p.", "The radius was scanned on a coarser k-mesh, where plain PBEsol gives a gap of 2.21 eV. With S 3p's potential cut off at 1.57, 1.83 and 2.14 Å, the gap is 3.13, 3.23 and 3.00 eV, so 1.78 Å was taken, at the peak of a curve through those.", "With the correction, the projection is 96% S p at the valence top, and 43% Ge s, 35% S p and 12% S s at the conduction bottom.", "Band gap in r²SCAN+rVV10 itself, by our DFT code in the ground state: 2.71 eV, direct, at Γ."]}, "run_times": {"this_calculation": ["VASP, PBEsol-1/2 ground state and band-edge search, with the coarser runs that choose the correction (22 atoms, 24 k-points): 14 min on 16 vCPUs (AMD EPYC)."]}}